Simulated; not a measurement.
{"formula": "Na2CaNpSe4", "space_group": "P2/m", "property": "Mössbauer parameters", "of": {"nucleus": "237Np"}, "method": {"name": "r²SCAN+rVV10", "program": "dft", "known_error": "In our tests its isomer shifts missed 6 measured ones by 6 mm/s on average, of a range of 92."}, "notes": ["The parameters are for atoms at rest. They are calculated with harder PAW data than usual. Velocities are for the γ ray of 59.54 keV. The coupling is eQVzz, for the ground level's tabulated quadrupole moment Q of +3886 mb (Stone, IAEA, INDC(NDS)-0833, 2021).", "The isomer shift is against NpAl₂, from the density at the nucleus by a straight line that is fitted to the measured shifts of 6 sites. So few sites, of which only one is in a metal, make the known error itself unsure. The one of Np(VI) was missed by 16 mm/s when it was left out of the fit. We haven't compared this nucleus's calculated couplings with measured ones.", "Spin–orbit coupling is left out, which can move the gradients at and beside Np. In our tests it moved some heavy elements' by next to nothing, and Bi's in Bi₂Se₃ by over half.", "The gradients are those of the magnetic state, whose order, uneven filling of the orbitals or slight distortion can give a site a gradient or an asymmetry that the structure's symmetry forbids.", "The remaining notes are on the crystal's structure and ground state.", "A partly filled 5f shell has several states in r²SCAN, and a calculation can end in one that is up to 0.1 eV per atom above the lowest, with another gap and another ranking of the magnetic orders.", "The ground state's moments on neptunium are the spins alone, without the orbital moments that spin–orbit coupling brings. The real moments on neptunium, and their order, may be quite different, or they may vanish.", "r²SCAN puts the filled 5f levels of neptunium too high and the empty ones too low, so the real gap may be much wider than r²SCAN's.", "With spin–orbit coupling a gap in r²SCAN+rVV10 is usually too narrow, so it needn't be nearer the real one than the gap without.", "r²SCAN+rVV10 can choose the wrong magnetic order, or give one to a crystal that really has none."], "caution": "The crystal's structure or ground state is in some doubt; see the notes after the results.", "values": {"sites": {"Np": {"isomer_shift_mm_per_s": 0, "quadrupole_coupling_mm_per_s": null}}}, "structure": {"cell": {"a": 7.198, "b": 4.186, "c": 7.221, "beta": 109.05}, "sites": [["Na", "1a", 0, 0, 0], ["Na", "1e", 0.5, 0.5, 0], ["Ca", "1f", 0, 0.5, 0.5], ["Np", "1g", 0.5, 0, 0.5], ["Se", "2m", 0.2576, 0, 0.7327], ["Se", "2n", 0.264, 0.5, 0.2661]], "relaxed_in": "r²SCAN+rVV10", "starting_structure": "a calculated one from the Alexandria database"}, "ground_state": {"method": "r²SCAN+rVV10", "program": "dft", "energy_above_hull_meV_per_atom": null, "magnetic_order": "antiferromagnetic", "kind_of_order_is_decided_in_this_method": false}, "notes_on_the_results": {"notes": ["At Np the calculation gives a quadrupole coupling eQVzz of −27.64 mm/s, from Vzz = −14.1 at 29° to its shortest bond (to Se) and η = 0.16, with Vzz in 10²¹ V/m².", "No quadrupole coupling is given as a value, since the f shell may be partly filled, and this calculation can't be relied on for which of its orbitals are filled.", "No hyperfine field is given, since at Np it usually comes mostly from the 5f electrons' orbital moment, which needs spin–orbit coupling.", "The remaining notes are on the crystal's structure and ground state.", "The magnetic order is undecided, since the states that were compared may fill their orbitals differently.", "Two rougher runs on one structure, from the same starting spins, ended 23 meV per atom apart, probably in different states of the electrons, so the differences between the crystal's magnetic orders are in doubt."]}, "run_times": {"this_property": ["r²SCAN+rVV10 single point with electric field gradients (16 atoms, 96 k-points, spin-polarised, 800 eV cutoff): 5.0 min on 16 vCPUs (Intel Xeon)."]}}